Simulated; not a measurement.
{"formula": "In11Sb3O24", "space_group": "P1", "property": "band gap", "method": {"name": "HSE06, without phonons or spin–orbit coupling, but for the values that name the coupling", "program": "dft", "known_error": "In our tests on 31 oxides and halides of Zn, Cd, Ga, In, Ge, Sn or Sb, HSE06's gap was nearly always narrower than the measured one, by 0.55 eV on average."}, "notes": ["The change that spin–orbit coupling makes to the gap is from HSE06 made self-consistent with it.", "Coordinates of k are in the reciprocal axes of the conventional cell."], "values": {"band_gap_eV": 2.65, "gap_type": "indirect, but nearly direct", "valence_top_at": "zone-boundary point k = (0, 0.5, 0.5)", "conduction_bottom_at": "Γ", "least_direct_gap_eV": 2.66, "least_direct_gap_at": "Γ", "band_gap_with_spin_orbit_eV": 2.65, "least_direct_gap_with_spin_orbit_eV": 2.66}, "structure": {"cell": {"a": 8.06, "b": 8.094, "c": 8.145, "alpha": 71.08, "beta": 72.17, "gamma": 72.23}, "sites": [["In", "1a", 0, 0, 0], ["In", "1a", 0.0181, 0.7977, 0.6722], ["In", "1a", 0.124, 0.6044, 0.3216], ["In", "1a", 0.1923, 0.3306, 0.9696], ["In", "1a", 0.2972, 0.1337, 0.6087], ["In", "1a", 0.333, 0.9276, 0.2862], ["In", "1a", 0.4827, 0.5056, 0.5021], ["In", "1a", 0.5174, 0.2956, 0.186], ["In", "1a", 0.6998, 0.8227, 0.4557], ["In", "1a", 0.8022, 0.633, 0.113], ["In", "1a", 0.8324, 0.4356, 0.7851], ["Sb", "1a", 0.4126, 0.7153, 0.8964], ["Sb", "1a", 0.618, 0.113, 0.8304], ["Sb", "1a", 0.9098, 0.2097, 0.3926], ["O", "1a", 0.0462, 0.1349, 0.1684], ["O", "1a", 0.0851, 0.2269, 0.8077], ["O", "1a", 0.1276, 0.0773, 0.4814], ["O", "1a", 0.1957, 0.8563, 0.8022], ["O", "1a", 0.2359, 0.7103, 0.4794], ["O", "1a", 0.2785, 0.7996, 0.1136], ["O", "1a", 0.3264, 0.386, 0.4064], ["O", "1a", 0.3266, 0.4899, 0.0282], ["O", "1a", 0.4225, 0.2988, 0.7299], ["O", "1a", 0.4245, 0.1208, 0.0554], ["O", "1a", 0.4891, 0.042, 0.3898], ["O", "1a", 0.5003, 0.9521, 0.7739], ["O", "1a", 0.5411, 0.6392, 0.6736], ["O", "1a", 0.584, 0.7185, 0.3069], ["O", "1a", 0.6325, 0.5813, 0.9816], ["O", "1a", 0.6896, 0.3485, 0.3101], ["O", "1a", 0.7239, 0.2142, 0.9717], ["O", "1a", 0.7747, 0.2728, 0.6312], ["O", "1a", 0.8141, 0.9077, 0.885], ["O", "1a", 0.828, 0.9869, 0.5123], ["O", "1a", 0.9104, 0.7979, 0.2076], ["O", "1a", 0.9124, 0.6283, 0.5628], ["O", "1a", 0.9923, 0.554, 0.8901], ["O", "1a", 0.9922, 0.4334, 0.2727]], "relaxed_in": "r²SCAN", "starting_structure": "a calculated one from the Materials Project"}, "ground_state": {"method": "r²SCAN", "program": "dft", "energy_above_hull_meV_per_atom": 18, "band_gap_eV": 1.7, "band_gap_with_spin_orbit_eV": 1.7, "magnetic_order": "none"}, "run_times": {"this_property": ["HSE06 single point with band energies (38 atoms, 3×3×3 k-mesh, bands at 7 k-points): 54 s on 32 vCPUs (AMD EPYC).", "HSE06 single point with band energies (38 atoms, 8 k-points, bands at 1 k-point): 29 s on 16 vCPUs (AMD EPYC).", "HSE06+SOC single point with band energies (38 atoms, 8 k-points, bands at 1 k-point): 3.1 min on 32 vCPUs (AMD EPYC).", "Together these used 2.3 vCPU-hours."]}}